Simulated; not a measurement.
{"formula": "NbSbO4", "space_group": "Pna2_1", "property": "point defect", "of": {"defect": "N on O's site", "site": ["O", "4a", 0.1474, 0.8343, 0.8359]}, "method": {"name": "r²SCAN supercell at one k-point, searched from several starting structures in PBEsol, corrected for its size, and set against HSE06's band edges", "program": "VASP 6.6.1, with our DFT code for the band edges and the permittivity, and pydefect 0.10.1 for the correction", "known_error": "Twenty-four acceptors' levels were 0.26 eV from measured ones on average, and mostly too deep; formation energies were 0.5 eV off for Schottky and Frenkel pairs, nearly all in halides, and a like calculation of neutral oxygen vacancies was 0.8 eV off."}, "notes": ["N₂ and O₂ are taken as no richer than at 1000 K and 1 bar, and all else is at 0 K.", "Only the nearest neighbours are listed, so longer bonds may be left out. In such a compound of Nb, HSE06's gap may be too wide as well as too narrow, and the levels' depths err with it. The edges' error also passes into the formation energies of charged states, and of those with a shallow or localised carrier.", "The remaining notes are on the crystal's structure and ground state.", "The gap in r²SCAN is typically 20 to 30% too narrow, by our tests."], "caution": "Some of these results are doubtful; see the notes after them.", "values": {"host_band_gap_eV": 3.73, "stable_charges": [-1], "further_charges_may_be_stable": true, "transition_levels": [], "formation_energy_with_fermi_level_at_valence_band_top_eV": {"-1": 4.02}, "formation_energy_with_fermi_level_in_mid_gap_eV": 2.15, "growth_for_these_energies": {"favours_the_defect": "most", "chemical_potentials_from_elements_at_0_K_eV": {"N": -1.03, "O": -2.47}, "in_equilibrium_with": ["N₂ gas at 1000 K and 1 bar", "elemental Sb", "solid Nb₂O₅ from the Materials Project"]}}, "structure": {"cell": {"a": 5.567, "b": 4.93, "c": 11.915}, "sites": [["Nb", "4a", 0.1066, 0.014, 0], ["Sb", "4a", 0.0405, 0.4521, 0.253], ["O", "4a", 0.0768, 0.7025, 0.4361], ["O", "4a", 0.138, 0.2188, 0.5373], ["O", "4a", 0.1474, 0.8343, 0.8359], ["O", "4a", 0.1729, 0.1667, 0.1462]], "relaxed_in": "r²SCAN", "starting_structure": "a measured one from the Crystallography Open Database"}, "ground_state": {"method": "r²SCAN", "program": "our DFT code", "energy_above_hull_meV_per_atom": 0, "magnetic_order": "none"}, "notes_on_the_results": {"notes": ["Charges from +1 to −1 were calculated, in a supercell of 96 atoms whose images lie 11.1 Å apart. There, at one mean-value k-point, away from Γ, VASP relaxed eleven defect structures with PBEsol, and then, with r²SCAN, the best at each charge that the defect held. A relaxation stops, often at its first step in the second functional, once it is predicted to gain under 4 meV more in the first or 8 meV in the second, and that gain is counted. One that runs out of steps may have up to 50 meV left. The size correction (after Kumagai and Oba) uses a static permittivity of 28 to 127 by axis. Of three sites it is on the one that is lowest at a charge of −1, by 0.16 and 0.39 eV in PBEsol. Its other charges were started only there, and on another site its levels may differ. Of the four sites that O has, only three were calculated.", "Aligned by the mean electrostatic potential, HSE06's valence-band top lies 0.42 eV below r²SCAN's, and its conduction-band bottom 0.38 eV above r²SCAN's, whose gap is 2.92 eV with the supercell's settings. These values leave out spin–orbit coupling, which narrows the ground state's gap by 0.02 eV. Unless it is said below, a deep level stays put while those edges move, so its depth changes by that edge's shift.", "At a charge of −1, it has 1 Nb at 2.02 Å and 2 Sb at 2.03 Å, where O had 2 Sb at 2.02 to 2.08 Å and 1 Nb at 2.16 Å. At a charge of +1, it has 2 Sb at 1.99 to 2.04 Å and 1 Nb at 2.07 Å, where O had 2 Sb at 2.02 to 2.08 Å and 1 Nb at 2.16 Å.", "The following capture's numbers are only for information, and aren't settled, since the energy of one of its two charges isn't. At a charge of 0 the defect can capture an electron from the conduction-band bottom, which frees 3.00 eV. The atoms then move, by 2.4 amu^½ Å in mass-weighted distance, and give 0.56 eV to phonons, so the emission peaks at 2.45 eV. Of that relaxation, 0.26 eV is the correction for the cell's size, mostly for the ions' polarisation beyond it. The motion and its forces are only those within the cell. By the forces that set off that motion, the phonons' mean energy is 62 meV, and so the Huang–Rhys factor is 9.0. That makes the band 0.44 eV wide at half its height in the cold, and 0.48 eV at 300 K. The two states' parabolas cross 2.7 eV up, which is the classical barrier to capture without light. Any error in HSE06's gap passes into these energies. This capture is at the level (0/−1), 0.72 eV above the valence-band top and 3.00 eV below the conduction-band bottom. That isn't among the levels above, since the state at a charge of 0 misses being stable by 0.06 eV where it comes nearest. In that state, with one unpaired electron and 41% of the atoms' spin on one N and one Sb, it has 2 Sb at 2.02 Å and 1 Nb at 2.07 Å, where O had 2 Sb at 2.02 to 2.08 Å and 1 Nb at 2.16 Å.", "At a charge of +1, but for the move of the valence-band top to HSE06's, holes are bound hardly more deeply than in the perfect crystal, if at all, and may lie on the host. So that charge isn't counted. Whether a charge more positive than −1 is stable isn't known, since that turns on an energy that this method can't give.", "These numbers aren't settled, and are only for information. With the Fermi level at the valence-band top, the formation energy came out at 2.45 eV at a charge of +1 and 3.29 eV at 0. Counted from the valence-band top, the runs put the level (+1/−1) at 0.79 eV."]}, "run_times": {"this_property": ["Our DFT code, r²SCAN single point (24 atoms, 24 k-points): 15 s on 4 vCPUs (AMD EPYC).", "Our DFT code, HSE06 single point (24 atoms, 24 k-points): 84 s on 16 vCPUs (AMD EPYC).", "Our DFT code, HSE06 single point with band energies (24 atoms, 24 k-points, bands at 1 k-point): 95 s on 16 vCPUs (AMD EPYC).", "Our DFT code, r²SCAN single point with band energies (24 atoms, 64 k-points, bands at 4 k-points): 27 s on 4 vCPUs (AMD EPYC).", "Our DFT code, r²SCAN DFPT Γ-point phonons, permittivity and Born charges with their ground state (24 atoms, 24 k-points, further k-points of its own for the field's response): 3.2 min on 16 vCPUs (Intel Xeon).", "Our DFT code, r²SCAN DFPT Γ-point phonons with their ground state (24 atoms, 120 k-points): 7.3 min on 16 vCPUs (Intel Xeon).", "pydefect, finite-size charge corrections, 18 runs: 2 to 4 s each on 4 vCPUs (AMD EPYC), summing to 52 s.", "Its runs, timed or not, include those on the perfect crystal, and any on an element, but not those behind its hull of competing phases."]}}